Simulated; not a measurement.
{"formula": "ScMgNb", "space_group": "P4/nmm", "property": "electric field gradients and quadrupole couplings", "method": {"name": "r²SCAN", "program": "dft", "known_error": "In our tests on 74 crystals, 83 quadrupole couplings of various elements lay typically 10% from the measured ones, and within 25% four times in five, though small ones can be far off."}, "notes": ["The gradients are for atoms at rest. Vzz is the tensor's principal value of largest size. A coupling is the size of eQVzz/h, for the isotope's tabulated quadrupole moment Q (Stone, IAEA, INDC(NDS)-0833, 2021)."], "caution": "Some of these results are doubtful; see the notes after them.", "values": {"sites": {"Sc": {"Vzz_1e21_V_per_m2": -0.19, "asymmetry": 0.0, "isotope": "45Sc", "quadrupole_coupling_size_MHz": 1.01, "highest_NQR_line_MHz": 0.216}, "Mg": {"Vzz_1e21_V_per_m2": -0.33, "asymmetry": 0.0, "isotope": "25Mg", "quadrupole_coupling_size_MHz": 1.58, "highest_NQR_line_MHz": 0.473}, "Nb": {"Vzz_1e21_V_per_m2": 8.89, "asymmetry": 0.0, "Vzz_axis": "along c", "isotope": "93Nb", "quadrupole_coupling_size_MHz": 68.8, "highest_NQR_line_MHz": 11.5}}}, "structure": {"origin_choice": 2, "cell": {"a": 3.427, "c": 11.072}, "sites": [["Sc", "2c", 0.25, 0.25, 0.2219], ["Mg", "2c", 0.25, 0.25, 0.5846], ["Nb", "2c", 0.25, 0.25, 0.9401]], "relaxed_in": "r²SCAN", "starting_structure": "a calculated one from the Alexandria database"}, "ground_state": {"method": "r²SCAN", "program": "dft", "energy_above_hull_meV_per_atom": 26, "magnetic_order": "none"}, "notes_on_the_results": {"notes": ["By Löwdin's projections, Nb's d orbitals hold 4.53 electrons, and dxy + dx²−y² − (dxz + dyz)/2 − dz² is +0.06, with z along the axis of Vzz. These counts move charge from anions to cations, so they compare only between sites with like neighbours, and to about 0.03 electron. A positive imbalance makes Vzz more positive, but uneven p orbitals, which aren't counted, often outweigh it.", "At Sc and Mg, a coarser mesh of k-points may change the gradient by up to a quarter, or by 0.04 × 10²¹ V/m² where it is small."]}, "run_times": {"this_property": ["r²SCAN single point with electric field gradients (6 atoms, 2,890 k-points): 8 s on 16 vCPUs (AMD EPYC).", "r²SCAN single point with electric field gradients (6 atoms, 1,352 k-points): 12 s on 4 vCPUs (AMD EPYC).", "r²SCAN single point (6 atoms, 726 k-points): 14 s on 4 vCPUs (AMD EPYC).", "Together these used 3.9 vCPU-minutes."]}}